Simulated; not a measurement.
{"material": "Fm-3m LaS(100) on P4/nmm TaMoN(001)", "family": "joints between two conductors", "design": {"substrate": "TaMoN", "film": "LaS", "fit": 1}, "method": "One abrupt interface between two stoichiometric slabs in vacuum, at 0 K, with the film strained to the substrate. Indices are on the axes of each space group's standard setting. Each crystal was relaxed beforehand in r²SCAN+rVV10 in VASP. The learned potential PET-MAD ranked its faces and endings, and with D3 chose the arrangement, and but for magnetic metals and some other magnets set the film's thinning and inner displacements and each slab's far face, which DFT holds as they are. r²SCAN+rVV10 in our DFT code (PAW, 480 eV, dipole correction) relaxed up to 6 Å on each side of the interface, and the same atoms of each slab alone, for up to three pairs of endings. The values are those of the pair with the highest work of separation less the cost of its two cuts, which is the potential's less what the bare slabs gain in DFT.", "check_against_measurements": {"summary": "The works were compared with published values for 30 pairs. The 6 pairs of solid elements, whose values rest on estimated surface energies, were 0.27 J/m² off (root mean square), but the 24 of a metal on a carbide, nitride or boride, mostly measured as liquid drops and then raised by 28% (the median by which the solid metals' calculated surface energies exceed their liquids' measured surface tensions), were 1.3 J/m² too high on average, and their differences hardly beat predicting none (1.15 against 1.26 J/m²). The work functions of 41 faces, nearly all of elements, were 0.31 eV off, and 0.11 eV too low on average. Works between other compounds, and the distance, are unchecked. About a fifth of the library was added after this comparison: most of its magnets, ordered alloys and semimetals, every crystal of over 24 atoms, and those with Pr, Nd or a noble gas.", "properties": {"work of separation": {"bar": "missed, with an error in a change of 1.18 J/m², against a bar of 0.45 and 1.44 for predicting no change", "least_change_taken_as_resolved": "1.45 J/m²"}, "contact potential": {"bar": "missed, with an error in a change of 0.41 eV, against a bar of 0.30 and 0.82 for predicting no change", "least_change_taken_as_resolved": "0.45 eV"}}}, "warnings": ["Nothing tests how far the two crystals would react in time, or whether this interface could be grown. Other faces, endings or oxygen contents can give very different values."], "substrate": {"formula": "TaMoN", "space_group": "P4/nmm", "lattice_lengths_A": [3.072, 3.072, 7.81], "face": "(001)", "cells_in_the_ending": 1, "outer_planes_before_relaxing": "N, Ta at 0.3 Å, Mo at 2.2 Å", "on_the_relaxed_bare_face": "each element's outermost atom lies at a depth of 0.0 Å for N, 0.4 Å for Ta and 2.2 Å for Mo", "bare_work_function_eV": 2.76}, "film": {"formula": "LaS", "space_group": "Fm-3m", "lattice_lengths_A": [5.866, 5.866, 5.866], "face": "(100)", "cells_in_the_ending": 1, "outer_planes_before_relaxing": "LaS, LaS at 2.9 Å", "on_the_relaxed_bare_face": "each element's outermost atom lies at a depth of 0.0 Å for S and 0.3 Å for La", "note": "The lattice lengths are the unstrained crystal's, and the bare levels the strained film's.", "bare_work_function_eV": 2.04}, "fit": "5 cells of LaS(100) on 9 of TaMoN(001), with [031] along [100], in 84.9 Å² and 148 atoms; the film is strained by −0.6% and −0.6% in the plane and +0.4% along its normal", "values": {"work_of_separation_J_per_m2": 1.07, "shortest_distance_across_A": 2.6, "contact_potential_eV": -0.72}, "standard_errors": {}, "definitions": {"work_of_separation_J_per_m2": "The energy to part the interface into two relaxed slabs, with the film still strained.", "shortest_distance_across_A": "The shortest distance between an atom of the substrate and one of the film.", "contact_potential_eV": "The film's work function less the substrate's, on the bare faces that join."}, "search": ["the learned potential PET-MAD, with D3's dispersion, relaxed 32 placings, and has a work of separation of 1.12 J/m² for this one", "TaMoN ends, before relaxing and in one cell of its face, in N, Ta at 0.3 Å, Mo at 2.2 Å", "LaS ends, before relaxing and in one cell of its face, in LaS, LaS at 2.9 Å"], "other_endings": [], "bonding": "shortest distance across 2.60 Å (La–N, the film's atom first); contacts within 1.17 times their covalent radii and 0.7 Å of both atoms' shortest: La–N 8.2 per nm² at 2.60–3.24 Å, S–Ta 1.2 per nm² at 2.86 Å, La–Ta 4.7 per nm² at 3.23–3.26 Å", "structure": {"cell_A": [[9.216, 0.0, 0.0], [0.0, 9.216, 0.0], [0.0, 0.0, 38.4]], "symbols": "N Ta Mo Mo Ta N N Ta Mo Mo Ta N N Ta Mo Mo Ta N N Ta Mo Mo Ta N N Ta Mo Mo Ta N N Ta Mo Mo Ta N N Ta Mo Mo Ta N N Ta Mo Mo Ta N N Ta Mo Mo Ta N N Ta Mo Mo Ta N N Ta Mo Mo Ta N N Ta Mo Mo Ta N N Ta Mo Mo Ta N N Ta Mo Mo Ta N N Ta Mo Mo Ta N N Ta Mo Mo Ta N N Ta Mo Mo Ta N N Ta Mo Mo Ta N La S La S La S La S La S La S La S La S La S La S La S La S La S La S La S La S La S La S La S La S", "substrate_atoms": 108, "positions_from_the_learned_potential_A": [[9.21, 1.53, 6.52], [1.53, 9.21, 6.88], [9.21, 1.53, 8.71], [1.53, 9.21, 10.2], [0.0, 1.54, 12.04], [1.54, 0.0, 12.37], [0.0, 1.54, 14.29], [1.54, 0.0, 14.63], [9.21, 1.54, 16.46], [1.52, 0.01, 17.91], [9.2, 1.55, 19.79], [1.54, 0.03, 20.11], [9.21, 4.6, 6.52], [1.53, 3.07, 6.88], [9.21, 4.6, 8.71], [1.53, 3.07, 10.2], [0.0, 4.61, 12.04], [1.54, 3.07, 12.37], [0.0, 4.61, 14.29], [1.54, 3.07, 14.63], [0.01, 4.61, 16.47], [1.56, 3.08, 17.97], [9.19, 4.56, 19.73], [1.53, 3.04, 20.21], [9.21, 7.67, 6.52], [1.53, 6.14, 6.88], [9.21, 7.68, 8.71], [1.53, 6.14, 10.2], [0.0, 7.68, 12.04], [1.54, 6.14, 12.37], [0.0, 7.68, 14.29], [1.54, 6.14, 14.63], [9.21, 7.68, 16.47], [1.54, 6.12, 17.97], [0.01, 7.7, 19.79], [1.5, 6.15, 20.21], [3.07, 1.53, 6.52], [4.61, 9.21, 6.88], [3.07, 1.53, 8.71], [4.6, 9.21, 10.2], [3.07, 1.54, 12.04], [4.61, 0.0, 12.37], [3.07, 1.54, 14.29], [4.61, 0.0, 14.63], [3.07, 1.55, 16.47], [4.62, 9.21, 17.92], [3.12, 1.51, 19.74], [4.6, 9.19, 20.12], [3.07, 4.6, 6.52], [4.61, 3.07, 6.88], [3.07, 4.6, 8.71], [4.6, 3.07, 10.2], [3.07, 4.61, 12.04], [4.61, 3.07, 12.37], [3.07, 4.61, 14.29], [4.61, 3.07, 14.63], [3.07, 4.61, 16.46], [4.59, 3.1, 17.97], [3.07, 4.62, 19.98], [4.64, 3.08, 20.21], [3.07, 7.67, 6.52], [4.61, 6.14, 6.88], [3.07, 7.68, 8.71], [4.6, 6.14, 10.2], [3.07, 7.68, 12.04], [4.61, 6.14, 12.37], [3.07, 7.68, 14.29], [4.61, 6.14, 14.63], [3.07, 7.67, 16.47], [4.58, 6.14, 17.97], [3.02, 7.71, 19.73], [4.61, 6.18, 20.21], [6.14, 1.53, 6.52], [7.68, 9.21, 6.88], [6.14, 1.53, 8.71], [7.67, 9.21, 10.2], [6.14, 1.54, 12.04], [7.68, 0.0, 12.37], [6.14, 1.54, 14.29], [7.68, 0.0, 14.63], [6.14, 1.54, 16.46], [7.67, 0.0, 17.96], [6.13, 1.53, 19.79], [7.68, 0.0, 20.21], [6.14, 4.6, 6.52], [7.68, 3.07, 6.88], [6.14, 4.6, 8.71], [7.67, 3.07, 10.2], [6.14, 4.61, 12.04], [7.68, 3.07, 12.37], [6.14, 4.61, 14.29], [7.68, 3.07, 14.63], [6.12, 4.61, 16.47], [7.67, 3.06, 17.91], [6.17, 4.66, 19.73], [7.65, 3.08, 20.11], [6.14, 7.67, 6.52], [7.68, 6.14, 6.88], [6.14, 7.68, 8.71], [7.67, 6.14, 10.2], [6.14, 7.68, 12.04], [7.68, 6.14, 12.37], [6.14, 7.68, 14.29], [7.68, 6.14, 14.63], [6.14, 7.68, 16.47], [7.69, 6.16, 17.92], [6.15, 7.67, 19.8], [7.71, 6.14, 20.12], [3.03, 4.67, 31.63], [3.96, 7.43, 31.88], [3.96, 7.43, 28.83], [3.03, 4.67, 28.82], [3.03, 4.66, 25.89], [3.95, 7.42, 25.79], [4.07, 7.43, 22.74], [3.04, 4.65, 22.86], [4.88, 0.98, 31.63], [5.8, 3.75, 31.88], [5.8, 3.74, 28.83], [4.88, 0.98, 28.82], [4.87, 0.98, 25.94], [5.79, 3.75, 25.79], [5.8, 3.62, 22.74], [4.84, 0.97, 23.08], [8.56, 2.82, 31.63], [0.27, 5.59, 31.88], [0.27, 5.59, 28.83], [8.56, 2.82, 28.82], [8.57, 2.83, 25.95], [0.28, 5.59, 25.79], [0.26, 5.7, 22.73], [8.56, 2.86, 23.09], [1.19, 8.35, 31.63], [2.11, 1.9, 31.88], [2.11, 1.9, 28.83], [1.19, 8.35, 28.82], [1.19, 8.35, 25.94], [2.11, 1.91, 25.79], [1.99, 1.89, 22.73], [1.22, 8.35, 23.08], [6.72, 6.51, 31.63], [7.64, 0.06, 31.88], [7.64, 0.06, 28.83], [6.72, 6.51, 28.82], [6.72, 6.51, 25.94], [7.64, 0.06, 25.85], [7.65, 0.06, 22.84], [6.73, 6.48, 23.08]], "relaxed_positions_A": [[9.21, 1.53, 6.52], [1.53, 9.21, 6.88], [9.21, 1.53, 8.71], [1.53, 9.21, 10.2], [0.0, 1.54, 12.04], [1.54, 0.0, 12.37], [0.0, 1.54, 14.29], [1.54, 0.0, 14.63], [9.22, 1.54, 16.46], [1.53, 0.01, 17.93], [9.21, 1.53, 19.81], [1.55, 0.03, 20.1], [9.21, 4.6, 6.52], [1.53, 3.07, 6.88], [9.21, 4.6, 8.71], [1.53, 3.07, 10.2], [0.0, 4.61, 12.04], [1.54, 3.07, 12.37], [0.0, 4.61, 14.29], [1.54, 3.07, 14.63], [0.01, 4.61, 16.47], [1.56, 3.08, 18.0], [9.21, 4.53, 19.76], [1.54, 3.02, 20.22], [9.21, 7.67, 6.52], [1.53, 6.14, 6.88], [9.21, 7.68, 8.71], [1.53, 6.14, 10.2], [0.0, 7.68, 12.04], [1.54, 6.14, 12.37], [0.0, 7.68, 14.29], [1.54, 6.14, 14.63], [9.22, 7.68, 16.46], [1.54, 6.12, 17.99], [-0.0, 7.69, 19.8], [1.48, 6.14, 20.22], [3.07, 1.53, 6.52], [4.61, 9.21, 6.88], [3.07, 1.53, 8.71], [4.6, 9.21, 10.2], [3.07, 1.54, 12.04], [4.61, 0.0, 12.37], [3.07, 1.54, 14.29], [4.61, 0.0, 14.63], [3.07, 1.55, 16.47], [4.62, 9.21, 17.94], [3.14, 1.52, 19.76], [4.6, 9.18, 20.11], [3.07, 4.6, 6.52], [4.61, 3.07, 6.88], [3.07, 4.6, 8.71], [4.6, 3.07, 10.2], [3.07, 4.61, 12.04], [4.61, 3.07, 12.37], [3.07, 4.61, 14.29], [4.61, 3.07, 14.63], [3.07, 4.61, 16.47], [4.6, 3.09, 18.0], [3.07, 4.61, 19.96], [4.66, 3.08, 20.22], [3.07, 7.67, 6.52], [4.61, 6.14, 6.88], [3.07, 7.68, 8.71], [4.6, 6.14, 10.2], [3.07, 7.68, 12.04], [4.61, 6.14, 12.37], [3.07, 7.68, 14.29], [4.61, 6.14, 14.63], [3.07, 7.67, 16.47], [4.59, 6.14, 18.0], [3.0, 7.69, 19.75], [4.6, 6.2, 20.22], [6.14, 1.53, 6.52], [7.68, 9.21, 6.88], [6.14, 1.53, 8.71], [7.67, 9.21, 10.2], [6.14, 1.54, 12.04], [7.68, 0.0, 12.37], [6.14, 1.54, 14.29], [7.68, 0.0, 14.63], [6.14, 1.54, 16.46], [7.68, -0.0, 17.99], [6.14, 1.54, 19.81], [7.68, 0.0, 20.22], [6.14, 4.6, 6.52], [7.68, 3.07, 6.88], [6.14, 4.6, 8.71], [7.67, 3.07, 10.2], [6.14, 4.61, 12.04], [7.68, 3.07, 12.37], [6.14, 4.61, 14.29], [7.68, 3.07, 14.63], [6.13, 4.61, 16.47], [7.67, 3.06, 17.94], [6.16, 4.68, 19.76], [7.65, 3.08, 20.1], [6.14, 7.67, 6.52], [7.68, 6.14, 6.88], [6.14, 7.68, 8.71], [7.67, 6.14, 10.2], [6.14, 7.68, 12.04], [7.68, 6.14, 12.37], [6.14, 7.68, 14.29], [7.68, 6.14, 14.63], [6.14, 7.68, 16.46], [7.69, 6.15, 17.94], [6.15, 7.68, 19.81], [7.72, 6.13, 20.11], [3.03, 4.67, 31.58], [3.95, 7.43, 31.83], [3.95, 7.43, 28.78], [3.03, 4.67, 28.77], [3.03, 4.66, 25.86], [3.94, 7.42, 25.79], [4.08, 7.44, 22.79], [3.04, 4.66, 22.82], [4.87, 0.98, 31.58], [5.79, 3.75, 31.83], [5.8, 3.75, 28.78], [4.87, 0.98, 28.77], [4.88, 0.99, 25.85], [5.79, 3.76, 25.79], [5.79, 3.61, 22.8], [4.83, 0.95, 22.99], [8.56, 2.82, 31.58], [0.27, 5.59, 31.83], [0.27, 5.59, 28.78], [8.56, 2.83, 28.77], [8.57, 2.82, 25.85], [0.27, 5.58, 25.78], [0.26, 5.7, 22.78], [8.54, 2.88, 23.0], [1.19, 8.35, 31.58], [2.11, 1.9, 31.83], [2.11, 1.9, 28.78], [1.18, 8.36, 28.77], [1.18, 8.35, 25.85], [2.12, 1.91, 25.79], [1.98, 1.9, 22.79], [1.24, 8.37, 22.99], [6.72, 6.51, 31.58], [7.64, 0.06, 31.83], [7.64, 0.06, 28.78], [6.71, 6.51, 28.77], [6.71, 6.52, 25.85], [7.64, 0.06, 25.83], [7.65, 0.06, 22.82], [6.74, 6.47, 22.98]], "largest_force_eV_per_A": 0.047}, "run_times": ["structure search with the learned potential PET-MAD and D3 (148 atoms): 207 s on 16 vCPUs (AMD EPYC).", "r²SCAN+rVV10 relaxation of a slab in our DFT code, 3 runs (40 to 148 atoms): 47 to 325 s each on 16 vCPUs (AMD EPYC, Intel Xeon).", "r²SCAN+rVV10 single point of a slab in our DFT code, 3 runs (40 to 148 atoms): 16 to 467 s each on 16 vCPUs (AMD EPYC, Intel Xeon)."]}